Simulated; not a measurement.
{"formula": "MgCu2", "space_group": "Fd-3m", "property": "phonon-limited electrical resistivity", "method": {"name": "Harmonic phonons and their coupling to the electrons by linear response in r²SCAN, without spin–orbit coupling, and then the Boltzmann equation, whose result our own script scales to the converged plasma energy", "program": "dft", "known_error": "In our tests it gave 0.35 to 1.6 times the measured resistivities of 37 compounds, and typically 0.85 times."}, "notes": ["The mesh of phonons stands for a supercell 12 Å wide. The electrons' smearing of 0.4 eV, with which the phonons were calculated, can hide a weak charge-density wave. For the sums over the Fermi surface, the phonons and their coupling were interpolated onto a much denser mesh.", "The wire is a square one along an edge of the cubic cell, whose walls scatter every electron diffusely. Wires in other directions may differ: in our two tests on cubic metals, they gave up to 7% more in NiAl, and about twice as much in ReO₃.", "In our tests on 20 superconductors, λ in r²SCAN was typically 1.5 times the value inferred from experiment."], "values": {"resistivity_300K_microohm_cm": 4.7, "resistivity_rise_300K_percent_per_K": 0.36, "resistivity_77K_microohm_cm": 0.71, "resistivity_of_8nm_wire_along_best_of_three_axes_300K_microohm_cm": 15, "current_weighted_mean_free_path_300K_nm": 19, "drude_lifetime_300K_fs": 17, "electronic_thermal_conductivity_by_wiedemann_franz_300K_W_per_m_K": 160, "plasma_energy_eV": 7.7, "root_mean_square_fermi_speed_1e6_m_per_s": 0.93, "states_of_both_spins_at_fermi_level_per_eV_per_atom": 0.37, "electron_phonon_coupling_lambda": 0.25, "transport_electron_phonon_coupling": 0.24, "phonon_energy_below_which_half_of_the_transport_coupling_lies_meV": 18, "phonon_energy_below_which_half_of_the_resistivity_at_77K_lies_meV": 14}, "measured": ["Measured: resistivity 5.15 μΩ cm.", "Measured: resistivity 5.24 μΩ cm (298 K).", "Measured: resistivity 5.24 μΩ cm (298 K, printed as conductivity)."], "structure": {"origin_choice": 2, "cell": {"a": 6.958}, "sites": [["Mg", "8a", 0.125, 0.125, 0.125], ["Cu", "16d", 0.5, 0.5, 0.5]], "relaxed_in": "r²SCAN", "starting_structure": "a measured one from the Crystallography Open Database"}, "ground_state": {"method": "r²SCAN", "program": "dft", "energy_above_hull_meV_per_atom": 0, "magnetic_order": "none"}, "notes_on_the_results": {"notes": ["In μΩ cm, the resistivity is 1207 times the transport coupling, λ_tr, over the square of the plasma energy in eV, times 0.95 for how fully 300 K excites the phonons, and times 0.99 for the rest: the current favours the states that scatter least, and the bands change within kT of the Fermi level. The rise with temperature and the value at 77 K are by Ziman's formula, which at 77 K lay 10 to 80% above the full Boltzmann equation in our tests.", "The mean free path isn't scaled to the converged plasma energy, and its convergence with the mesh for the Fermi surface wasn't checked. With an eighth of the points on the mesh for the Fermi surface, the resistivity comes out 6% higher, and the wire's differs by 18%. That is usually mostly the coarser mesh's own error, and no error bar. The full mesh's density of states is within 3% of the converged one. The phonons' own mesh wasn't refined. At q = (0.5, 0.5, 0.5) in the reciprocal axes of the cell that is given, where a distortion would double the primitive cell, the phonons are merely interpolated, so an instability there could be missed."]}, "run_times": {"this_property": ["r²SCAN single point, 2 runs (6 atoms): 5 s (5×5×5 k-mesh) and 10 s (1,024 k-points) on 4 vCPUs (Intel Xeon Platinum 8259CL).", "r²SCAN relaxation (6 atoms, 432 k-points, 2 steps): 4 s on 4 vCPUs (AMD EPYC 9R45).", "r²SCAN DFPT electron–phonon coupling with its ground state, Boltzmann resistivity and Eliashberg equations (6 atoms, 432 k-points, 16-point q-mesh, 8,192-point fine k- and q-mesh): 19 min on 16 vCPUs (AMD EPYC).", "Together these used 5.0 vCPU-hours."]}}